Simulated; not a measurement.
{"formula": "Mg4RhPd2Au", "space_group": "R-3m", "property": "plasma frequency and Fermi velocity", "method": {"name": "r²SCAN", "program": "The DFT code and BoltzTraP2 26.3.1", "known_error": "In our tests on 28 metals, its plasma frequencies missed the measured ones by 13% in the median and were mostly too high, most of all in the magnets Fe and FeSn, at 1.7 and 2.6 times the measured."}, "notes": ["BoltzTraP2 interpolated the bands from 3818 irreducible k-points. The sums over the Fermi surface are at 300 K, without spin–orbit coupling. The plasma frequency is Drude's, unscreened. All electrons are taken to have one mean free path λ, which isn't calculated. Correlations that make electrons heavier are left out."], "structure": {"cell": {"a": 4.469, "c": 21.919}, "sites": [["Mg", "6c", 0, 0, 0.1217], ["Mg", "6c", 0, 0, 0.3722], ["Rh", "3a", 0, 0, 0], ["Pd", "6c", 0, 0, 0.2495], ["Au", "3b", 0, 0, 0.5]], "relaxed_in": "r²SCAN", "starting_structure": "a calculated one from the Alexandria database"}, "values": {"plasma_frequency_eV": 6.41, "rms_fermi_velocity_1e5_m_per_s": 7.8, "resistivity_times_mean_free_path_1e-16_ohm_m2": 10.0, "lowest_plasma_frequency_eV": 6.27, "highest_plasma_frequency_eV": 6.48, "resistivity_times_mean_free_path_along_best_axis_1e-16_ohm_m2": 9.91, "resistivity_times_mean_free_path_along_worst_axis_1e-16_ohm_m2": 10.3}, "ground_state": {"method": "r²SCAN", "program": "dft", "energy_above_hull_meV_per_atom": 24, "magnetic_order": "none"}, "notes_on_the_results": {"notes": ["The plasma frequency is 6.48 eV in the ab plane and 6.27 along c, with a root mean square of 6.41. On their own k-mesh, these sums have 0.41 states per eV and atom at the Fermi level.", "The resistivity times λ is 9.91 × 10⁻¹⁶ Ω m² in the ab plane and 10.3 along c, with a harmonic mean of 10.0."]}, "run_times": {"this_property": ["r²SCAN single point with band energies, 2 runs (8 atoms, 392 k-points): 14 s (bands at 88 k-points) and 17 s (bands at 169 k-points) on 4 vCPUs (AMD EPYC).", "r²SCAN single point with band energies, 9 runs (8 atoms, 392 k-points): from 9 s (bands at 512 k-points) to 17 s (bands at 1,272 k-points) on 16 vCPUs (AMD EPYC), summing to 2.1 min.", "BoltzTraP2, band interpolation and Boltzmann transport, 4 runs (8 atoms, 5 bands): from 10 s (88 irreducible k-points) to 16 s (1,248 irreducible k-points) on 4 vCPUs (AMD EPYC), summing to 47 s.", "BoltzTraP2, band interpolation and Boltzmann transport (8 atoms, 5 bands, 3,818 irreducible k-points): 95 s on 32 vCPUs (AMD EPYC).", "Together these used 89 vCPU-minutes."]}}